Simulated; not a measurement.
{"material": "amorphous Ga₀.₈Nd₀.₂O₁.₅ on monolayer WSe₂", "family": "amorphous insulators on monolayer channels", "design": {"channel": "WSe2", "host": "Ga", "guest": "Nd", "share": 0.2, "nitrogen": 0}, "what": "one periodic stack of amorphous Ga₀.₈Nd₀.₂O₁.₅ and monolayer WSe₂, with two interfaces", "formula": "Ga43Nd11W12H8O85Se24", "method": "A stack is periodic, with one perfect trigonal prismatic sheet of 12 formula units between the two faces of a film of the insulator. The film was melted and quenched alone by the learned potential PET-MAD, with every mass set to 25 u, and four hydrogens on each face, which extra anions balance (two H₂O in an oxide). Restraints kept it within 21 Å, the anions apart, and each hydrogen on an anion near its face. That potential, with D3's dispersion, laid the sheet on the film and set the stack's height. Then r²SCAN+rVV10 relaxed its atoms for up to about eight steps at Γ, and r²SCAN at one other k-point lined up the sheet and the film's middle by the potentials at their atoms. The insulator's edges are medians over 6 cells of the glass alone, which PET-MAD quenched and r²SCAN relaxed. They are from PBE0 with 1/ε∞ of exact exchange, in one snapshot of PET-MAD's zero-point and 300 K vibrations. The sheet is cut from the 2H crystal, as r²SCAN+rVV10 relaxes that. Its edges are the free sheet's in HSE06, each moved as spin–orbit coupling moves r²SCAN's. The code is our DFT code, but for the crystal, the spin–orbit shifts and the glass's ε∞, which are VASP's.", "check_against_measurements": {"summary": "This method failed its check, against 20 barriers for holes by photoemission on MoS₂ and WS₂ of one or more layers. A change of insulator was 1.31 eV off (root mean square), where 0.5 was allowed and predicting no change gives 1.28. The values were 1.0 eV off, and the worst, one each of TiO₂ and ZnO, 2.5 eV. Three changes of channel on silica were 0.95 eV off, against 0.57. Six conduction edges by internal photoemission were from 0.4 eV too low to 1.4 eV too high. These figures are from before hydrogen was tethered to the anions in the melt. The channel's gap, which the barrier for electrons subtracts, is unchecked, as are the density, the permittivity and the bonds.", "properties": {}}, "known_limit": "Where our DFT code holds a lanthanide's 4f shell in the core, it uses pslibrary's PAW files with an added f projector. That projector was set by agreement with VASP, so a repeat in VASP isn't wholly independent.", "caveats": ["The barriers rest on the dipoles of the film's faces, which the potential and the assumed amount of hydrogen set, and the standard errors leave that out. The potential feels no long-range field, and nothing keeps a film unpolarised. So a stack's barriers are for the film's middle, between faces whose own can differ by 2 eV. An insulator that is grown on a sheet may meet it quite differently, and its screening of the sheet's gap isn't included.", "A stack has a gap if r²SCAN gives it over 0.3 eV at its one k-point. The others are averaged in, and the mean is unsound if they are the majority.", "The learned potential treated Nd as La. DFT has Nd with its 4f shell in the core, so the edges leave out any 4f levels.", "By our own rule, a cell is partly crystallised if its cations' strongest Bragg peak is over half a perfect crystal's. Glassy ones have 0.15 to 0.4 of it, and some lie between.", "The hybrid's gaps of these glasses can miss those of real films by about 2 eV either way. Silica's is 9.9 eV against a measured 8.9 (Afanas'ev and Stesmans, 2000).", "The quick quench leaves defects in some films, such as molecules of water, or silicon with under four anions."], "this_stack": {"electron_barrier_ev": 0.329, "hole_barrier_ev": 2.93, "r2scan_gap_at_one_k_point_ev": 1.652}, "mean_of_all_stacks": {"electron_barrier_ev": 0.267, "hole_barrier_ev": 2.991, "percent_with_a_gap": 100.0}, "partly_crystallised": false, "strongest_bragg_peak_of_the_cations": 0.193, "closest_pair_across_without_hydrogen": {"atoms": "Se–O", "angstrom": 2.75}, "hydrogens_on_no_anion": 0, "oxygens_with_two_or_more_hydrogens": 0, "quench_ps": 14.7, "structure_from_learned_potential": {"lattice_angstrom": [[11.424, 0.0, 0.0], [-5.712, 9.894, 0.0], [0.0, 0.0, 27.742]], "sites_fractional": [["W", 0.1813, 0.6853, 0.0504], ["Se", 0.8459, 0.3504, 0.9927], ["Se", 0.8453, 0.351, 0.1106], ["W", 0.3458, 0.018, 0.05], ["Se", 0.0136, 0.6857, 0.9916], ["Se", 0.0142, 0.6862, 0.1096], ["W", 0.1782, 0.1838, 0.0508], ["Se", 0.8452, 0.8517, 0.9905], ["Se", 0.8455, 0.8504, 0.1108], ["W", 0.3458, 0.5185, 0.0505], ["Se", 0.0115, 0.183, 0.9916], ["Se", 0.0122, 0.1837, 0.1114], ["W", 0.5122, 0.8514, 0.0502], ["Se", 0.1781, 0.5162, 0.9908], ["Se", 0.1793, 0.5184, 0.1106], ["W", 0.5121, 0.3512, 0.0506], ["Se", 0.1786, 0.0185, 0.9901], ["Se", 0.1794, 0.0175, 0.1104], ["W", 0.6787, 0.6847, 0.0506], ["Se", 0.3447, 0.351, 0.9905], ["Se", 0.3453, 0.3515, 0.1105], ["W", 0.8454, 0.0171, 0.0513], ["Se", 0.5123, 0.6845, 0.9903], ["Se", 0.512, 0.6852, 0.1104], ["W", 0.6768, 0.1827, 0.051], ["Se", 0.3462, 0.8513, 0.9898], ["Se", 0.3463, 0.852, 0.1103], ["W", 0.8448, 0.5185, 0.051], ["Se", 0.5131, 0.1853, 0.9902], ["Se", 0.511, 0.1841, 0.1106], ["W", 0.0124, 0.8527, 0.0504], ["Se", 0.6785, 0.5179, 0.9909], ["Se", 0.6785, 0.5182, 0.1107], ["W", 0.0132, 0.3498, 0.0512], ["Se", 0.6803, 0.0185, 0.9905], ["Se", 0.6777, 0.017, 0.1109], ["Ga", 0.9159, 0.0196, 0.4594], ["Ga", 0.1165, 0.7621, 0.7273], ["Nd", 0.6317, 0.6635, 0.7965], ["O", 0.096, 0.1046, 0.4392], ["O", 0.8242, 0.0587, 0.3192], ["Nd", 0.1914, 0.3975, 0.8524], ["Nd", 0.5944, 0.7517, 0.6568], ["O", 0.5008, 0.235, 0.8107], ["O", 0.5736, 0.5429, 0.6362], ["Ga", 0.1195, 0.3579, 0.6375], ["Ga", 0.6807, 0.468, 0.3985], ["O", 0.2505, 0.725, 0.5437], ["O", 0.2417, 0.8118, 0.6683], ["O", 0.6368, 0.8549, 0.3972], ["Ga", 0.3114, 0.4263, 0.7363], ["Ga", 0.9185, 0.4761, 0.4888], ["O", 0.0059, 0.4249, 0.6526], ["O", 0.7763, 0.2976, 0.4869], ["O", 0.4165, 0.437, 0.3003], ["O", 0.5693, 0.9048, 0.4999], ["O", 0.6299, 0.7005, 0.482], ["O", 0.9761, 0.4838, 0.5553], ["O", 0.8845, 0.8503, 0.4336], ["O", 0.3318, 0.2615, 0.3789], ["Ga", 0.1295, 0.6534, 0.8286], ["Ga", 0.3876, 0.7315, 0.7561], ["Nd", 0.4302, 0.0939, 0.3612], ["O", 0.3755, 0.4349, 0.5004], ["Ga", 0.3858, 0.9584, 0.7023], ["O", 0.8835, 0.1353, 0.8313], ["Ga", 0.5941, 0.103, 0.6213], ["O", 0.4337, 0.6189, 0.7248], ["O", 0.9197, 0.7507, 0.2937], ["O", 0.4888, 0.1131, 0.6691], ["Ga", 0.8839, 0.8746, 0.7219], ["O", 0.321, 0.2468, 0.7372], ["Nd", 0.5566, 0.2411, 0.5268], ["O", 0.6248, 0.0916, 0.8654], ["Ga", 0.5649, 0.5285, 0.5031], ["Ga", 0.1504, 0.8906, 0.6419], ["O", 0.0242, 0.7166, 0.3852], ["O", 0.6585, 0.4029, 0.716], ["O", 0.7004, 0.6302, 0.3746], ["Ga", 0.6694, 0.8281, 0.5334], ["O", 0.7466, 0.6909, 0.7162], ["O", 0.8557, 0.3053, 0.3775], ["O", 0.9588, 0.5955, 0.7313], ["Ga", 0.6572, 0.3583, 0.7814], ["Ga", 0.8363, 0.0935, 0.6647], ["O", 0.3483, 0.7617, 0.4303], ["O", 0.0295, 0.4705, 0.8286], ["O", 0.0898, 0.8582, 0.5803], ["O", 0.7329, 0.53, 0.8077], ["O", 0.4704, 0.0218, 0.5689], ["Ga", 0.6999, 0.7473, 0.4201], ["O", 0.3723, 0.1921, 0.4688], ["O", 0.1477, 0.1491, 0.5366], ["O", 0.5634, 0.4371, 0.4472], ["Ga", 0.1511, 0.13, 0.375], ["Ga", 0.124, 0.7791, 0.5305], ["Ga", 0.9968, 0.7746, 0.442], ["O", 0.1038, 0.2498, 0.348], ["O", 0.8105, 0.7705, 0.8557], ["O", 0.9896, 0.1812, 0.6259], ["Ga", 0.7337, 0.69, 0.3088], ["O", 0.1079, 0.5018, 0.4764], ["O", 0.034, 0.0148, 0.7523], ["Nd", 0.9728, 0.0036, 0.8339], ["O", 0.9113, 0.5504, 0.2075], ["O", 0.0453, 0.7499, 0.8329], ["O", 0.641, 0.7714, 0.2965], ["O", 0.7574, 0.767, 0.5802], ["O", 0.1268, 0.5398, 0.3771], ["Nd", 0.4546, 0.3125, 0.6608], ["O", 0.2055, 0.0709, 0.6538], ["O", 0.2537, 0.9547, 0.7434], ["Ga", 0.534, 0.3782, 0.3019], ["O", 0.4918, 0.8917, 0.7234], ["O", 0.8372, 0.9299, 0.666], ["O", 0.2136, 0.6956, 0.7664], ["Nd", 0.8455, 0.2959, 0.876], ["O", 0.2046, 0.1922, 0.8399], ["Ga", 0.8661, 0.646, 0.8498], ["Ga", 0.4405, 0.8547, 0.5498], ["O", 0.8648, 0.1201, 0.4242], ["O", 0.6, 0.33, 0.3562], ["Ga", 0.8763, 0.4239, 0.6128], ["O", 0.84, 0.4979, 0.425], ["O", 0.2706, 0.6758, 0.87], ["O", 0.4131, 0.4489, 0.798], ["O", 0.848, 0.5205, 0.8966], ["Ga", 0.2872, 0.4075, 0.3439], ["O", 0.2163, 0.7963, 0.3057], ["Ga", 0.8783, 0.5786, 0.2676], ["O", 0.414, 0.2883, 0.5768], ["Ga", 0.2446, 0.5802, 0.4282], ["Nd", 0.6861, 0.0434, 0.786], ["O", 0.4609, 0.1991, 0.2808], ["O", 0.9718, 0.5273, 0.3084], ["O", 0.488, 0.7756, 0.8137], ["O", 0.696, 0.525, 0.2794], ["O", 0.7694, 0.2908, 0.7926], ["O", 0.8354, 0.558, 0.6327], ["O", 0.8225, 0.1682, 0.7182], ["O", 0.2694, 0.3838, 0.6697], ["O", 0.8447, 0.9757, 0.5191], ["O", 0.5759, 0.0749, 0.4217], ["Ga", 0.7581, 0.2007, 0.4321], ["O", 0.3217, 0.475, 0.4078], ["Ga", 0.7179, 0.5926, 0.5963], ["Ga", 0.0792, 0.8215, 0.3303], ["O", 0.2587, 0.534, 0.3014], ["O", 0.1755, 0.9996, 0.3484], ["Ga", 0.1551, 0.5298, 0.5415], ["O", 0.0128, 0.8228, 0.6888], ["O", 0.678, 0.0073, 0.629], ["O", 0.0376, 0.3158, 0.9067], ["O", 0.7019, 0.2807, 0.5996], ["O", 0.9721, 0.6611, 0.4946], ["Nd", 0.967, 0.392, 0.7453], ["O", 0.2031, 0.4219, 0.5752], ["Ga", 0.1667, 0.623, 0.3166], ["Ga", 0.1913, 0.0707, 0.7211], ["O", 0.158, 0.3891, 0.7668], ["O", 0.772, 0.892, 0.7713], ["Ga", 0.9218, 0.1929, 0.359], ["Ga", 0.9487, 0.499, 0.3757], ["Ga", 0.805, 0.572, 0.7007], ["Nd", 0.9705, 0.986, 0.5907], ["O", 0.5167, 0.7616, 0.5765], ["Ga", 0.2, 0.0806, 0.4867], ["Ga", 0.3737, 0.3505, 0.4385], ["O", 0.1502, 0.9022, 0.4795], ["Ga", 0.3612, 0.2637, 0.8055], ["Ga", 0.5228, 0.8906, 0.4358], ["O", 0.6731, 0.4922, 0.54], ["Ga", 0.6616, 0.915, 0.3304], ["O", 0.515, 0.9476, 0.3269], ["Ga", 0.2854, 0.3217, 0.5527], ["H", 0.851, 0.5599, 0.1856], ["H", 0.44, 0.8795, 0.3083], ["H", 0.3359, 0.5665, 0.28], ["H", 0.3911, 0.1724, 0.2568], ["H", 0.2737, 0.7188, 0.9002], ["H", 0.426, 0.7596, 0.8407], ["H", 0.9048, 0.5681, 0.9236], ["H", 0.5573, 0.1177, 0.8593]]}, "structure_after_r2scan": {"lattice_angstrom": [[11.424, 0.0, 0.0], [-5.712, 9.894, 0.0], [0.0, 0.0, 27.742]], "sites_fractional": [["W", 0.241, 0.7172, 0.0477], ["Se", 0.9079, 0.3841, 0.9883], ["Se", 0.9074, 0.3839, 0.1081], ["W", 0.4075, 0.0505, 0.0478], ["Se", 0.0745, 0.7185, 0.9878], ["Se", 0.075, 0.7177, 0.108], ["W", 0.2398, 0.2166, 0.0489], ["Se", 0.9079, 0.8853, 0.9878], ["Se", 0.9077, 0.8842, 0.1085], ["W", 0.4077, 0.5513, 0.048], ["Se", 0.0752, 0.2169, 0.9879], ["Se", 0.0739, 0.2176, 0.1092], ["W", 0.5742, 0.8846, 0.0477], ["Se", 0.2395, 0.5485, 0.9877], ["Se", 0.2404, 0.5504, 0.108], ["W", 0.5732, 0.383, 0.0484], ["Se", 0.2404, 0.0513, 0.988], ["Se", 0.2412, 0.0499, 0.1086], ["W", 0.7404, 0.719, 0.0481], ["Se", 0.4062, 0.3828, 0.9882], ["Se", 0.4074, 0.3848, 0.1085], ["W", 0.9089, 0.052, 0.0485], ["Se", 0.5739, 0.7179, 0.9874], ["Se", 0.5736, 0.7184, 0.1082], ["W", 0.7403, 0.2173, 0.048], ["Se", 0.4077, 0.8842, 0.9873], ["Se", 0.4074, 0.8837, 0.1079], ["W", 0.9072, 0.5512, 0.0481], ["Se", 0.574, 0.2177, 0.9875], ["Se", 0.5738, 0.2166, 0.1083], ["W", 0.0743, 0.8845, 0.0482], ["Se", 0.7383, 0.5509, 0.9887], ["Se", 0.7402, 0.5515, 0.108], ["W", 0.0738, 0.3821, 0.0479], ["Se", 0.7425, 0.0515, 0.9876], ["Se", 0.7406, 0.051, 0.1081], ["Ga", 0.9066, 0.0133, 0.4639], ["Ga", 0.0753, 0.751, 0.7441], ["Nd", 0.6132, 0.6618, 0.7936], ["O", 0.086, 0.0952, 0.4424], ["O", 0.8056, 0.0488, 0.3239], ["Nd", 0.1564, 0.375, 0.8427], ["Nd", 0.5816, 0.7446, 0.6562], ["O", 0.4788, 0.2315, 0.8124], ["O", 0.5607, 0.5375, 0.6372], ["Ga", 0.1051, 0.3483, 0.6392], ["Ga", 0.669, 0.4637, 0.4017], ["O", 0.2346, 0.7168, 0.5444], ["O", 0.256, 0.8208, 0.653], ["O", 0.6208, 0.8468, 0.4002], ["Ga", 0.2982, 0.4286, 0.7332], ["Ga", 0.9025, 0.4671, 0.4913], ["O", 0.9898, 0.4136, 0.6547], ["O", 0.7562, 0.2905, 0.4887], ["O", 0.4054, 0.4281, 0.3036], ["O", 0.5536, 0.8974, 0.5027], ["O", 0.6159, 0.6941, 0.485], ["O", 0.9621, 0.4757, 0.5571], ["O", 0.8718, 0.8435, 0.4369], ["O", 0.3218, 0.2515, 0.382], ["Ga", 0.1145, 0.6349, 0.8252], ["Ga", 0.377, 0.734, 0.7544], ["Nd", 0.4255, 0.0965, 0.3643], ["O", 0.3607, 0.4246, 0.5028], ["Ga", 0.367, 0.9487, 0.697], ["O", 0.8826, 0.1576, 0.821], ["Ga", 0.5782, 0.0973, 0.6225], ["O", 0.426, 0.6219, 0.7233], ["O", 0.911, 0.7481, 0.2984], ["O", 0.4731, 0.1145, 0.6688], ["Ga", 0.8629, 0.8665, 0.7223], ["O", 0.3042, 0.2352, 0.7342], ["Nd", 0.5439, 0.2373, 0.5305], ["O", 0.6219, 0.0864, 0.8656], ["Ga", 0.5499, 0.5217, 0.506], ["Ga", 0.1252, 0.8634, 0.6454], ["O", 0.0159, 0.7116, 0.3887], ["O", 0.632, 0.3985, 0.7162], ["O", 0.6892, 0.6259, 0.3777], ["Ga", 0.6551, 0.8232, 0.5366], ["O", 0.726, 0.6835, 0.7184], ["O", 0.8422, 0.294, 0.3808], ["O", 0.9289, 0.5707, 0.7343], ["Ga", 0.6328, 0.3522, 0.7813], ["Ga", 0.8164, 0.083, 0.6635], ["O", 0.3334, 0.7493, 0.4317], ["O", 0.0064, 0.4552, 0.8228], ["O", 0.0522, 0.8316, 0.5843], ["O", 0.7039, 0.5229, 0.8091], ["O", 0.4601, 0.0215, 0.5677], ["Ga", 0.687, 0.7421, 0.4235], ["O", 0.362, 0.1836, 0.4718], ["O", 0.1336, 0.1378, 0.54], ["O", 0.5508, 0.4318, 0.4497], ["Ga", 0.1421, 0.1186, 0.3785], ["Ga", 0.1033, 0.7668, 0.5349], ["Ga", 0.9844, 0.7674, 0.4452], ["O", 0.0905, 0.2348, 0.3511], ["O", 0.8093, 0.7748, 0.8485], ["O", 0.9761, 0.1711, 0.6284], ["Ga", 0.7245, 0.6873, 0.3123], ["O", 0.0912, 0.4908, 0.4779], ["O", 0.0165, 0.0014, 0.7517], ["Nd", 0.9509, 0.0082, 0.8283], ["O", 0.9177, 0.5655, 0.2104], ["O", 0.0333, 0.7385, 0.8136], ["O", 0.6287, 0.7654, 0.2996], ["O", 0.7427, 0.7618, 0.5831], ["O", 0.1116, 0.5269, 0.3786], ["Nd", 0.442, 0.3099, 0.6622], ["O", 0.1629, 0.0441, 0.6521], ["O", 0.2324, 0.9394, 0.7388], ["Ga", 0.5264, 0.3736, 0.3037], ["O", 0.4806, 0.8963, 0.7239], ["O", 0.8198, 0.9201, 0.6657], ["O", 0.2004, 0.6857, 0.7641], ["Nd", 0.8329, 0.2959, 0.8725], ["O", 0.1789, 0.1816, 0.8349], ["Ga", 0.857, 0.6465, 0.841], ["Ga", 0.4239, 0.8486, 0.5535], ["O", 0.8523, 0.1117, 0.4286], ["O", 0.5906, 0.3265, 0.3588], ["Ga", 0.8622, 0.4163, 0.6145], ["O", 0.8279, 0.4902, 0.4265], ["O", 0.25, 0.6475, 0.866], ["O", 0.3893, 0.4443, 0.7953], ["O", 0.8863, 0.5458, 0.8878], ["Ga", 0.2733, 0.3949, 0.3464], ["O", 0.2016, 0.7799, 0.3066], ["Ga", 0.8693, 0.5782, 0.27], ["O", 0.4006, 0.2804, 0.579], ["Ga", 0.2282, 0.5681, 0.4302], ["Nd", 0.6676, 0.0425, 0.7839], ["O", 0.4562, 0.1938, 0.2842], ["O", 0.9542, 0.5171, 0.3109], ["O", 0.4781, 0.7752, 0.8123], ["O", 0.6867, 0.5228, 0.282], ["O", 0.7423, 0.2823, 0.7912], ["O", 0.8197, 0.5488, 0.6344], ["O", 0.7883, 0.1572, 0.7146], ["O", 0.2637, 0.3807, 0.6671], ["O", 0.8326, 0.9689, 0.523], ["O", 0.5607, 0.066, 0.4233], ["Ga", 0.7426, 0.1902, 0.4355], ["O", 0.3055, 0.4625, 0.41], ["Ga", 0.7059, 0.5873, 0.5977], ["Ga", 0.0737, 0.8141, 0.3338], ["O", 0.2376, 0.5136, 0.3023], ["O", 0.1753, 0.9926, 0.3521], ["Ga", 0.1411, 0.5222, 0.543], ["O", 0.9892, 0.7969, 0.6936], ["O", 0.6586, 0.9963, 0.6275], ["O", 0.0152, 0.3019, 0.9036], ["O", 0.6892, 0.2742, 0.6002], ["O", 0.9546, 0.6509, 0.4968], ["Nd", 0.9375, 0.3721, 0.7431], ["O", 0.1848, 0.4106, 0.5761], ["Ga", 0.1492, 0.6064, 0.3175], ["Ga", 0.1729, 0.0606, 0.7188], ["O", 0.1344, 0.3766, 0.7577], ["O", 0.7503, 0.8917, 0.7693], ["Ga", 0.9094, 0.1816, 0.3634], ["Ga", 0.9338, 0.4861, 0.3779], ["Ga", 0.7862, 0.5645, 0.7016], ["Nd", 0.9598, 0.9769, 0.5938], ["O", 0.4987, 0.7517, 0.5786], ["Ga", 0.1903, 0.0719, 0.4908], ["Ga", 0.3615, 0.3417, 0.4416], ["O", 0.1361, 0.8927, 0.4838], ["Ga", 0.3397, 0.2577, 0.8023], ["Ga", 0.506, 0.8813, 0.4391], ["O", 0.6596, 0.4847, 0.5418], ["Ga", 0.6416, 0.9058, 0.3338], ["O", 0.4953, 0.9399, 0.3306], ["Ga", 0.2703, 0.3125, 0.5559], ["H", 0.8637, 0.5784, 0.1865], ["H", 0.4172, 0.8725, 0.3129], ["H", 0.3108, 0.543, 0.2794], ["H", 0.3942, 0.1601, 0.2575], ["H", 0.2325, 0.6552, 0.8996], ["H", 0.4177, 0.7545, 0.8399], ["H", 0.87, 0.5686, 0.9198], ["H", 0.5479, 0.1045, 0.8624]]}, "definitions": "The barrier for holes is the channel's valence edge less the insulator's, and that for electrons is the insulator's conduction edge less the channel's. By our own rule, the glass's valence edge passes over one filled level for every 20 anions, which in oxides usually puts it 0.2 to 0.7 eV under the highest, and with nitrogen can put it further. Its conduction edge passes over up to as many empty levels that are spread over fewer than ten atoms.", "run_times": ["r²SCAN and HSE06 on the channel in our DFT code, 2 runs (3 to 12 atoms): 24 to 45 s each on 16 vCPUs (AMD EPYC, Intel Xeon).", "melt, quench and vibrations of the glass with PET-MAD, 6 runs (115 atoms): 2,088 to 3,039 s each on 4 vCPUs (AMD EPYC).", "r²SCAN relaxation of the glass in our DFT code, 6 runs (115 atoms): 258 to 354 s each on 16 vCPUs (AMD EPYC, Intel Xeon).", "levels of the glass in our DFT code, once with HSE06 and twice with dielectric-dependent PBE0, 6 runs (115 atoms): 352 to 759 s each on 16 vCPUs (AMD EPYC, Intel Xeon).", "melt and quench of the film with PET-MAD, 16 runs (147 atoms): 2,520 to 6,154 s each on 4 vCPUs (AMD EPYC).", "relaxation of the sheet on the film with PET-MAD and D3, 16 runs (183 atoms): 361 to 1,221 s each on 4 vCPUs (AMD EPYC, Intel Xeon).", "r²SCAN+rVV10 relaxation of the stack in our DFT code, 16 runs (183 atoms): 110 to 322 s each on 16 vCPUs (AMD EPYC, Intel Xeon)."]}